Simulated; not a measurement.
{"formula": "Nb3WSe8", "space_group": "Cm", "property": "orbital make-up of the electronic states", "method": {"name": "r²SCAN+rVV10, with Löwdin's projections of the states", "program": "our DFT code", "known_error": "In our tests on 61 crystals, our DFT code and VASP agreed within 0.05 eV on a centre and 1 point on a share nine times in ten, but another choice of orbitals often changes a share by 10 to 60% of itself, and typically moves a centre by 0.1 eV, or by 0.3 for an early metal's d and 0.7 for a metal's p."}, "notes": ["Our DFT code projects the states on free atoms' orbitals, made orthogonal by Löwdin's method, and our own script averages over energy, so counts and shares are approximate.", "A shell's centre is the mean energy of the middle 80% of its filled states, over all its element's atoms, and its marks are the means around their 10% and 90% points. Its count includes its share of the bonds, so a formally empty shell has one too.", "Energies are from the Fermi level, and states are counted down to −17 eV. A shell may have gaps between its marks, so its centre is a mean and needn't be a level. Weight in a distant band can pull a mark far out, and the centre too.", "Densities of states are of both spins, and are converged to about 5%, except beside narrow peaks and in dips. Those at the Fermi level are averaged over about 0.1 eV, so beside a steep edge they take in its tail.", "The rest of the states lies in shells that aren't named, such as most elements' outer s, or in no orbital, as between the atoms. Most metals' empty p shells aren't projected on, so their neighbours' counts and shares take in part of that weight.", "These states are calculated without spin–orbit coupling, which would split Se 4p and W 5d.", "The remaining notes are on the crystal's structure and ground state.", "r²SCAN+rVV10 can give a metal moments that are too large, or that the real one lacks, and can choose the wrong order."], "caution": "Some of these results are doubtful; see the notes after them.", "values": {"filled_shells": {"Nb 4d": {"electrons_per_atom": 4.1, "centre_eV": null, "lower_mark_eV": null, "upper_mark_eV": -0.6}, "W 5d": {"electrons_per_atom": 4.9, "centre_eV": -2.94, "lower_mark_eV": null, "upper_mark_eV": -0.6}, "Se 4p": {"electrons_per_atom": 4.3, "centre_eV": -3.11, "lower_mark_eV": -5.2, "upper_mark_eV": -1.2}}, "states_at_the_fermi_level_per_eV_per_atom": 0.15, "mean_states_per_eV_per_atom_in_ranges_from_the_fermi_level": {"−1.5 to 0 eV": 0.55, "−0.3 to 0 eV": 0.1, "0 to 0.3 eV": 0.54, "0 to 1.5 eV": 0.17}, "shares_at_the_fermi_level_percent": {"Nb 4d": 55, "W 5d": 21, "Se 4p": 20, "the rest": 4}, "states_at_the_fermi_level_per_eV_per_atom_of_its_element": {"Nb 4d": 0.34, "W 5d": 0.38, "Se 4p": 0.047}}, "structure": {"cell": {"a": 25.885, "b": 3.423, "c": 5.935, "beta": 94.3}, "sites": [["Nb", "2a", 0, 0, 0], ["Nb", "2a", 0.2501, 0, 0.7396], ["Nb", "2a", 0.4998, 0, 0.5026], ["W", "2a", 0.7502, 0, 0.2614], ["Se", "2a", 0.0649, 0, 0.3554], ["Se", "2a", 0.1878, 0, 0.0678], ["Se", "2a", 0.3126, 0, 0.1087], ["Se", "2a", 0.4346, 0, 0.8126], ["Se", "2a", 0.5656, 0, 0.8553], ["Se", "2a", 0.6848, 0, 0.5579], ["Se", "2a", 0.8157, 0, 0.6009], ["Se", "2a", 0.9351, 0, 0.3126]], "relaxed_in": "r²SCAN+rVV10", "starting_structure": "a calculated one from the Alexandria database"}, "ground_state": {"method": "r²SCAN+rVV10", "program": "our DFT code", "energy_above_hull_meV_per_atom": 12, "magnetic_order": "antiferromagnetic"}, "notes_on_the_results": {"notes": ["Part of Nb 4d lies far down, among the s bands, which pull its lower mark down to −8.2 eV, and can pull its centre too, which comes out at −2.84 eV, so neither is given as a value.", "Part of W 5d lies far down, among the s bands, which pull its lower mark down to −7.5 eV, so that isn't given as a value.", "Averaged over about 0.1 eV, the curve that gives the ranges' means has 0.294 at its own Fermi level, so the figures at the Fermi level depend much on how the states are smeared and sampled.", "Within 1.5 eV of the Fermi level the density of states, per eV and atom and averaged over about 0.1 eV, is highest (1.04) at the lower end of that range. Unaveraged, it is under 0.002, as in a gap or a very light band, from about +1.00 to +1.35 eV.", "The remaining notes are on the crystal's structure and ground state.", "The ground state's bands, in r²SCAN+rVV10, touch or overlap only slightly, and that functional can close a real gap."]}, "run_times": {"this_property": ["Our DFT code, r²SCAN+rVV10 single point with density of states (24 atoms, 363 k-points, 2,166-point k-mesh for the density of states, spin-polarised): 15 min on 16 vCPUs (AMD EPYC)."]}}